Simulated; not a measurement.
{"formula": "Sc3Fe2Ga6", "space_group": "Pnma", "property": "Bader charges", "method": {"name": "r²SCAN, with Bader's analysis of the density", "program": "our DFT code", "known_error": "In our tests on over 100 crystals, our DFT code's and VASP's mean charges of an element differed by 0.01 e in the median, and by about 0.3 e at most, in perchlorates, where our DFT code's match a calculation with all the electrons."}, "notes": ["Sites are numbered by element in the order of the structure's list, and are given only where an element's atoms differ by 0.05 e or more.", "A Bader charge is not an oxidation state: in a salt it's usually smaller, and in an alloy it also counts how the atoms share the space.", "Our own script averages the atoms' charges, and gives any maximum of the density on a bond between two like atoms of a non-metal or metalloid to those atoms.", "Electrons between the atoms, as in an electride, count as an atom's unless the density has a maximum there.", "The remaining notes are on the crystal's structure and ground state.", "r²SCAN puts the magnetic metals Cr, Fe and Co too low in energy beside many of their compounds, so one that has been made can seem unstable, most of all where that element is among its competing phases.", "r²SCAN can give a metal moments that are too large, or that the real one lacks, and can choose the wrong order."], "caution": "The crystal's structure or ground state is in some doubt; see the notes after the results.", "structure": {"cell": {"a": 8.031, "b": 8.429, "c": 10.507}, "sites": [["Sc", "4c", 0.0466, 0.25, 0.0675], ["Sc", "8d", 0.0693, 0.5533, 0.6415], ["Fe", "4c", 0.1441, 0.25, 0.7587], ["Fe", "4c", 0.1847, 0.25, 0.5235], ["Ga", "4c", 0.2217, 0.25, 0.2892], ["Ga", "4c", 0.3973, 0.25, 0.9161], ["Ga", "8d", 0.1086, 0.5892, 0.1529], ["Ga", "8d", 0.2048, 0.0049, 0.9146]], "relaxed_in": "r²SCAN", "starting_structure": "a measured one from the Crystallography Open Database"}, "values": {"mean_charges_e": {"Sc": 1.47, "Fe": -0.26, "Ga": -0.65}, "charges_of_unlike_sites_e": {"Fe1": -0.16, "Fe2": -0.35, "Ga1": -1.15, "Ga2": -0.62, "Ga3": -0.52, "Ga4": -0.55}, "mean_basin_volumes_Å3": {"Sc": 11.6, "Fe": 14.4, "Ga": 19.0}}, "ground_state": {"method": "r²SCAN", "program": "our DFT code", "energy_above_hull_meV_per_atom": 31, "magnetic_order": "antiferromagnetic"}, "notes_on_the_results": {"notes": ["The remaining notes are on the crystal's structure and ground state.", "In its magnetic order, a distortion shifts atoms by up to 0.02 Å, which is averaged out in the structure that is given."]}, "run_times": {"this_property": ["Our DFT code, r²SCAN single point with Bader charges (88 atoms, 72 k-points, spin-polarised): 8.6 min on 32 vCPUs (AMD EPYC)."]}}